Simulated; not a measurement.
{"formula": "Ca8InGa2", "space_group": "C2/m", "property": "electric field gradients and quadrupole couplings", "method": {"name": "r²SCAN", "program": "dft", "known_error": "These runs use the DFT code's usual PAW data, as the ground state did."}, "notes": ["The gradients are for atoms at rest. Vzz is the tensor's principal value of largest size. A coupling is the size of eQVzz/h, for the isotope's tabulated quadrupole moment Q (Stone, IAEA, INDC(NDS)-0833, 2021). A site's number counts its element's sites in the structure's order.", "Spin–orbit coupling is left out, which can move the gradients at and beside In. In our tests it moved some heavy elements' by next to nothing, and Bi's in Bi₂Se₃ by over half.", "The gradients are those of the magnetic state, whose order, uneven filling of the orbitals or slight distortion can give a site a gradient or an asymmetry that the structure's symmetry forbids. Where it makes a site's atoms differ, the largest is given. An NQR line leaves out the hyperfine field of that order, which would split it."], "caution": "Some of these results are doubtful; see the notes after them.", "structure": {"cell": {"a": 18.627, "b": 5.333, "c": 7.532, "beta": 111.07}, "sites": [["Ca", "4i", 0.0997, 0, 0.4593], ["Ca", "4i", 0.1726, 0, 0.9598], ["Ca", "4i", 0.3033, 0, 0.6964], ["Ca", "4i", 0.4701, 0, 0.2176], ["In", "2a", 0, 0, 0], ["Ga", "4i", 0.3205, 0, 0.3082]], "relaxed_in": "r²SCAN", "starting_structure": "a calculated one from the Alexandria database"}, "values": {"sites": {"Ca1": {"Vzz_1e21_V_per_m2": 2.46, "asymmetry": 0.09, "isotope": "43Ca", "quadrupole_coupling_size_MHz": 2.43, "highest_NQR_line_MHz": 0.52}, "Ca2": {"Vzz_1e21_V_per_m2": -0.85, "asymmetry": 0.37, "isotope": "43Ca", "quadrupole_coupling_size_MHz": 0.834, "highest_NQR_line_MHz": 0.176}, "Ca3": {"Vzz_1e21_V_per_m2": -1.12, "asymmetry": 0.46, "isotope": "43Ca", "quadrupole_coupling_size_MHz": 1.1, "highest_NQR_line_MHz": 0.232}, "Ca4": {"Vzz_1e21_V_per_m2": 2.13, "asymmetry": 0.35, "isotope": "43Ca", "quadrupole_coupling_size_MHz": 2.1, "highest_NQR_line_MHz": 0.444}, "In": {"Vzz_1e21_V_per_m2": 5.36, "asymmetry": 0.46, "isotope": "115In", "quadrupole_coupling_size_MHz": 100, "highest_NQR_line_MHz": 16.4}, "Ga": {"Vzz_1e21_V_per_m2": -3.51, "asymmetry": 0.7, "Vzz_axis": "along b", "isotope": "69Ga", "quadrupole_coupling_size_MHz": 14.5, "highest_NQR_line_MHz": 7.83}}}, "ground_state": {"method": "r²SCAN", "program": "dft", "energy_above_hull_meV_per_atom": 8, "magnetic_order": "ferromagnetic", "kind_of_order_is_decided_in_this_method": false}, "notes_on_the_results": {"notes": ["By Löwdin's projections in the DFT code, Ga's p orbital along the axis of Vzz holds 1.09 electrons, and the two across it 1.01 each on average. These counts move charge from anions to cations, so they compare only between sites with like neighbours, and to about 0.03 electron. In our tests an imbalance of under 0.2 electron followed the gradient poorly.", "At Ca1, Ca2, Ca3, Ca4 and In, a coarser mesh of k-points may change the gradient by up to a quarter, or by 0.04 × 10²¹ V/m² where it is small.", "The remaining notes are on the crystal's structure and ground state.", "The magnetic order is undecided, since no order with opposed spins was tried. DFT often gives a metal weak moments that the real one lacks, so this one's may not be real."]}, "run_times": {"this_property": ["r²SCAN single point with electric field gradients (11 atoms, 576 k-points, spin-polarised): 1.9 min on 16 vCPUs (Intel Xeon).", "r²SCAN single point with electric field gradients on a coarser k-mesh as a check (11 atoms, 315 k-points, spin-polarised): 2.4 min on 16 vCPUs (Intel Xeon).", "r²SCAN single point, 2 runs (11 atoms, 315 k-points, spin-polarised): 75 s to 1.7 min each on 16 vCPUs (AMD EPYC).", "Together these used 1.9 vCPU-hours."]}}